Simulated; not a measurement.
{"material": "rutile TiO₂ with 2 Y for Ti and 1 O vacancy in 8 formula units, in the lowest arrangement found, as a (101) film clamped to the lattice of RuO₂", "wanted": "its permittivity, soft modes and gap, as a capacitor's dielectric", "series": ["rutile TiO₂ with 2 M for Ti and 1 O vacancy in 8 formula units, in the lowest arrangement found, as a (101) film clamped to the lattice of RuO₂: M changes", "rutile TiO₂ with 2 Y for Ti and 1 O vacancy in 8 formula units, in the lowest arrangement found, as a (hkl) film clamped to the lattice of RuO₂: the film's plane changes", "rutile TiO₂ with 2 Y for Ti and 1 O vacancy in 8 formula units, in the lowest arrangement found, as a (101) film clamped to the lattice of an electrode: the electrode changes"], "method": "Plane-wave PAW DFT in VASP 6.6.1 (a patched build, r10), at 0 K and without spin, in a neutral periodic cell, Ti₆Y₂O₁₅. It has a cutoff of 600 eV, mostly the GW potentials, a correction for Pulay stress, and 16 k-points, moved a quarter of a step off Γ. The learned potential PET-MAD relaxed all 16 distinct arrangements of the added and missing atoms, and the film keeps the stress-free cell's. It then searched for distortions from 33 shaken starts, and PBEsol relaxed its lowest minimum. The arrangements had two searches, of which the second and longer favoured symmetric ones, and replaced the first only if PBEsol put it 3 meV per formula unit lower. As the cell repeats, its added Y atoms form endless sheets of sites under 4.7 Å apart. Each functional relaxed the atoms and the lattice itself, and went on downhill wherever a vibration at Γ was unstable, alone or with a strain, whose stiffness was taken from the learned potential. So only distortions with this cell's period were tried. The film is a bulk cell with no surfaces, which can stretch and shear out of its plane. Its strain is counted from the stress-free cell's lattice in the same functional, with the shear that its dopants' order gives it, and is positive in tension. The electrode gives only its lattice, which is relaxed in that functional without spin. The misfit is between the two crystals' lattices, each averaged to its ideal phase's symmetry. Force constants are by central differences: along all 66 directions in PBEsol, and along the soft and polar ones (8 in r²SCAN+rVV10 and 13 in the LDA) in the others, with PBEsol's between the rest. Optical permittivities and Born charges are by perturbation theory, which VASP doesn't have for meta-GGAs. So each permittivity that is labelled r²SCAN+rVV10 has that functional's structure and forces, but PBEsol's optical part and Born charges on that structure. For fields of 1 MV/cm, the atoms are relaxed at fixed strain under the field's forces on their zero-field Born charges, with the symmetry that the field leaves. Gaps are on a finer mesh through Γ. A hybrid's is for the r²SCAN+rVV10 structure, as PBEsol's gap there plus the hybrid's change from it on a coarse mesh. The dielectric-dependent hybrid is PBE0 with its share of exact exchange set to 1 over PBEsol's mean optical permittivity there.", "definitions": "Permittivities are relative and at fixed strain, for one domain with classical ions at 0 K, and have no part from moving walls, hopping defects or carriers. a, b and c are the conventional axes of the ideal rutile structure, as this cell deforms them. Where it shears them, values along a, b and c are along the three perpendicular directions that lie nearest to them. A mean is a third of the trace. A numerical range is for every force constant being 0.1 eV/Å² stiffer or softer, and a permittivity is given as over a value where a direction that carries a dipole is too flat to resolve. The permittivity between two fields is the change in electric displacement over the change in field, each applied to the relaxed cell. An axis's soft mode is the lowest transverse vibration that gives at least a tenth of the ions' permittivity along it, or else the one that gives most. Where several give about a tenth, a slight change in the forces can change which that is. Even with no strain, a film's plane can split equal vibrations, and so their share. A negative frequency is an imaginary one. A polar distortion is one that allows a polarisation which the ions on their ideal sites wouldn't, and may be only a dopant's off-centring. Shifts are from the nearest ideal sites, less the anions' mean shift. Their polarisation has no part from the electrons, and includes that of the atoms that move around a dopant or vacancy, which isn't ferroelectricity. Space groups hold within 0.012 Å, and coordinations are Hoppe's effective ones. A cell's framework is the bonds of the cations on Ti's sites, up to 1.3 times each one's mean length. The cell counts as its phase while it keeps most of the ideal framework's bonds, gains few others, and keeps roughly its shape, so it may be tilted, distorted, or rebuilt around a dopant.", "known_errors": ["Against measurements, where the first method is judged by marks that were set beforehand. In these checks alone, a cell with any polar distortion counts as having a 1/ε of 0, since none of the measured crystals is ferroelectric.", "1/ε of rutile, anatase, SnO₂ and GeO₂ at room temperature, in r²SCAN+rVV10, PBEsol and the LDA: 7 values are off by a mean 27%, 31% and 21%, or with signs −23%, −31% and −19% (mark 20%). That misses.", "1/ε of rutile, titanates and BaZrO₃ under 50 K, in r²SCAN+rVV10, PBEsol and the LDA: 6 values are off by a mean 32%, 49% and 31%, or with signs −27%, −49% and −2.7% (mark 20%). That misses.", "1/ε between undoped oxides or their axes, in r²SCAN+rVV10, PBEsol and the LDA: 20 changes are off by 23%, 24% and 26% of their mean size (mark 50%); the sign is right in 20, 20 and 20 of 20 (mark 80%). That passes. Scored again afterwards, with each polar cell's own permittivity: 20 changes are off by 24%, 26% and 26% of their mean size; the sign is right in 20, 19 and 20 of 20.", "1/ε with doping or alloying, in rutile, perovskites and MgO, where Al in rutile has only a sign, in r²SCAN+rVV10, PBEsol and the LDA: 7 changes are off by 132%, 122% and 136% of their mean size (mark 50%); the sign is right in 8, 5 and 7 of 10 (mark 80%). That misses. Scored again afterwards, with each polar cell's own permittivity: 7 changes are off by 62%, 72% and 63% of their mean size; the sign is right in 8, 6 and 7 of 10.", "Anatase's soft mode under strain, with no measurement on strained rutile, in r²SCAN+rVV10, PBEsol and the LDA: 3 changes are off by 113%, 121% and 62% of their mean size (mark 50%); the sign is right in 3, 3 and 3 of 3 (mark 100%). That misses.", "SrTiO₃'s permittivity between ±1 MV/cm at room temperature, from a fit that is probably extrapolated, and which of two directions in rutile a field lowers more, in r²SCAN+rVV10, PBEsol and the LDA: 1 value is off by 39%, 54% and 17%, or with signs 39%, 54% and 17% (mark 30%); the sign is right in 1, 1 and 1 of 1 (mark 100%). That misses.", "Undoped oxides' soft modes at room temperature, in r²SCAN+rVV10, PBEsol and the LDA: 11 values are off by a mean 17%, 27% and 15%, or with signs −14%, −27% and −9% (mark 15%). That misses.", "Lattice constants from rutile to RuO₂, IrO₂ and SnO₂, in r²SCAN+rVV10, PBEsol and the LDA: 6 changes are off by 10%, 17% and 16% of their mean size (mark 20%); the sign is right in 6, 6 and 6 of 6 (mark 100%). That passes.", "Undoped oxides' lattice constants at room temperature, in r²SCAN+rVV10, PBEsol and the LDA: 12 values are off by a mean 0.2%, 0.3% and 1.2%, or with signs −0.2%, −0.3% and −1.2% (mark 0.5%). That passes.", "Undoped oxides' optical permittivity, which for the first method is PBEsol's on its structure, in r²SCAN+rVV10, PBEsol and the LDA: 7 values are off by a mean 15%, 16% and 15%, or with signs 15%, 16% and 15% (mark 10%). That misses.", "Undoped oxides' gaps, mostly optical ones, in HSE06, the dielectric-dependent hybrid, r²SCAN+rVV10, PBEsol and the LDA: 18 values are off by a mean 8%, 6%, 29%, 42% and 40%, or with signs −2.6%, 3.0%, −29%, −42% and −40% (mark 10%); 11 changes are off by 38%, 20%, 38%, 48% and 43% of their mean size (mark 50%); the sign is right in 10, 11, 10, 9 and 10 of 11 (mark 80%). That passes.", "Undoped rutile TiO₂ is much too soft here. Its permittivity in r²SCAN+rVV10 is about 270 along a and 440 along c, against a measured 90 and 167 at room temperature, and 115 and 251 at 4 K (Samara and Peercy). So it probably turns polar too readily with strain or dopants. In PBEsol even the stress-free crystal distorts, by its vibration at (½, ½, ¼), which the real one doesn't.", "A ferroelectric cell's permittivity is that of one frozen domain. So a dopant or strain that makes it more polar can lower it here, and yet raise it at room temperature, by bringing the Curie point nearer. No such permittivity has a check against measurements.", "A finer k-mesh moved a soft mode's force constant by up to 0.1 eV/Å² in rutile, anatase and SrTiO₃, which is about 3% of a permittivity of 100, and 30% of one of 1,000. Equivalent axes can differ by as much. Four cases were repeated whole on finer meshes, which moved their gaps by under 1%.", "In the first 63 repeats in Quantum ESPRESSO, with other potentials, PBEsol's 1/ε differed by a median 3%. Soft crystals differed more: KTaO₃'s permittivity was about 330 here and 2,500 there, and BaO's 109 and 75.", "A doped cell is one arrangement, and not an average over them. So the arrangement, and the cell's shape, can decide the sign of a change, and of a trend with the share.", "The learned potential slightly favours polar forms. Of the first 135 cells that were searched again from another seed, two ended lower, by 1 and 4 meV per formula unit. "], "doubts": ["Some of these results are doubtful; see the notes after them."], "static_permittivity_normal_to_the_film": {"r²SCAN+rVV10": 45.0, "PBEsol": 49.0, "LDA": 44.0}, "static_permittivity_along_a_b_c": {"r²SCAN+rVV10": [31.7, 29.9, 55.6], "PBEsol": [31.7, 31.7, 59.6], "LDA": [31.9, 29.1, 51.8]}, "mean_static_permittivity": {"r²SCAN+rVV10": 39.1, "PBEsol": 41.0, "LDA": 37.6}, "principal_static_permittivities": {"r²SCAN+rVV10": [20.6, 34.5, 62.0], "PBEsol": [20.9, 35.1, 67.0], "LDA": [22.8, 33.7, 56.4]}, "optical_permittivity_along_a_b_c": {"PBEsol on the r²SCAN+rVV10 structure": [5.72, 5.65, 6.06], "PBEsol": [5.7, 5.63, 6.05], "LDA": [5.83, 5.78, 6.16]}, "normal to the film": {"static_permittivity's_numerical_range": {"r²SCAN+rVV10": [43.6, 46.7], "PBEsol": [47.0, 51.3], "LDA": [42.8, 45.4]}, "permittivity_between_fields_of_±1_MV_per_cm": {"r²SCAN+rVV10": 45.1, "PBEsol": 48.9, "LDA": 44.1}, "polarisation_gained_in_each_field_uC_per_cm2": {"r²SCAN+rVV10": [3.85, 3.97], "PBEsol": [4.18, 4.3], "LDA": [3.78, 3.86]}, "energy_stored_in_each_field_J_per_cm3": {"r²SCAN+rVV10": [1.92, 1.98], "PBEsol": [2.08, 2.15], "LDA": [1.88, 1.94]}}, "soft_mode_along_a_b_c_per_cm": {"r²SCAN+rVV10": [89, 89, 89], "PBEsol": [85, 85, 85], "LDA": [92, 290, 92]}, "its_share_of_the_ions'_permittivity": {"r²SCAN+rVV10": [0.17, 0.1, 0.32], "PBEsol": [0.12, 0.17, 0.41], "LDA": [0.13, 0.11, 0.25]}, "the_cell's_lowest_and_highest_optical_vibration_per_cm": {"PBEsol": [85, 846]}, "gap_eV": {"r²SCAN+rVV10": 3.0, "PBEsol": 2.62, "LDA": 2.58, "HSE06": 4.21, "dielectric-dependent hybrid": 4.22}, "dielectric-dependent_hybrid's_share_of_exact_exchange": 0.172, "space_group": {"r²SCAN+rVV10": "P1, whose arrangement is itself polar", "PBEsol": "P1, whose arrangement is itself polar", "LDA": "P1, whose arrangement is itself polar"}, "a_b_c_A": {"r²SCAN+rVV10": [4.644, 4.474, 3.22], "PBEsol": [4.644, 4.475, 3.213], "LDA": [4.596, 4.438, 3.182]}, "angles_deg": {"r²SCAN+rVV10": [88.2, 85.7, 82.8], "PBEsol": [88.1, 85.7, 82.6], "LDA": [88.2, 86.0, 83.1]}, "volume_per_formula_unit_A3": {"r²SCAN+rVV10": 33.09, "PBEsol": 33.0, "LDA": 32.12}, "mean_polar_shift_of_Ti_along_a_b_c_A": {"r²SCAN+rVV10": [0.075, 0.136, 0.048], "PBEsol": [0.081, 0.139, 0.047], "LDA": [0.075, 0.132, 0.034]}, "polarisation_of_the_ions'_shifts_by_formal_charges_uC_per_cm2": {"r²SCAN+rVV10": 30.3, "PBEsol": 30.9, "LDA": 30.8}, "as_a_film": {"normal_along_a_b_c": [0.56, -0.05, 0.83], "electrode's_a_c_A": {"r²SCAN+rVV10": [4.466, 3.106], "PBEsol": [4.466, 3.094], "LDA": [4.43, 3.077]}, "strain_of_a_c_that_sets_the_plane_percent": {"r²SCAN+rVV10": [-5.73, -0.98], "PBEsol": [-5.93, -0.85], "LDA": [-5.65, -0.73]}, "mean_stress_in_the_plane_GPa": {"r²SCAN+rVV10": -4.1, "PBEsol": -4.0, "LDA": -3.0}, "energy_over_the_stress-free_cell_meV_per_formula_unit": {"r²SCAN+rVV10": 93.3, "PBEsol": 101.9, "LDA": 76.7}}, "what_explains_them_in_r²SCAN+rVV10": {"by_element": {"Ti": {"mean_bond_A": 1.899, "shortest_bond_A": 1.76, "coordination": 4.9, "largest_shift_A": 0.85, "mean_PBEsol_born_charge_along_a_b_c_e": [5.24, 5.2, 5.87]}, "Y": {"mean_bond_A": 2.289, "shortest_bond_A": 2.149, "coordination": 6.7, "largest_shift_A": 0.53, "mean_PBEsol_born_charge_along_a_b_c_e": [4.06, 4.11, 4.1]}, "O": {"largest_shift_A": 0.81, "mean_PBEsol_born_charge_along_a_b_c_e": [-2.64, -2.63, -2.89]}}, "framework's_bonds": {"ideal": 45, "lost": 1, "new": 3}, "cations_on_the_sites_beside_each_anion_vacancy": ["Ti Ti Ti"], "valence_edge": {"over_the_mean_potential_at_the_oxygen_cores_eV": 122.35, "elements'_shares": {"O": 0.93}}, "conduction_edge": {"over_the_mean_potential_at_the_oxygen_cores_eV": 125.34, "elements'_shares": {"Ti": 0.89, "O": 0.08}}}, "changes": {"from": "rutile TiO₂ with 2 Y for Ti and 1 O vacancy in 8 formula units, in the lowest arrangement found, stress-free", "1000 over the mean static permittivity": {"r²SCAN+rVV10": -3.5, "PBEsol": -3.9, "LDA": -4.2, "methods_agree_on_the_sign": "yes"}, "the gap, in eV": {"r²SCAN+rVV10": 0.04, "PBEsol": 0.05, "LDA": 0.04, "HSE06": 0.03, "dielectric-dependent hybrid": -0.04, "methods_agree_on_the_sign": "no"}}, "r²SCAN+rVV10_structure": {"cell_A": [[4.87, 4.802, 0.103], [4.393, -4.134, 0.103], [-4.957, -0.524, -6.532]], "fractional_positions": {"Ti": "0.3231 0.8865 0.7825; 0.1838 0.5604 0.1835; 0.8955 0.3636 0.7180; 0.2938 0.2512 0.5075; 0.6049 0.1409 0.2612; 0.7732 0.7747 0.5124", "Y": "0.9493 0.9483 0.0104; 0.5663 0.4651 0.0104", "O": "0.3672 0.1283 0.7056; 0.4119 0.5853 0.7416; 0.0416 0.7498 0.5351; 0.1377 0.3409 0.2755; 0.2018 0.8935 0.3009; 0.1997 0.4774 0.9424; 0.8366 0.0736 0.7375; 0.8094 0.6530 0.7005; 0.5492 0.2411 0.4961; 0.9298 0.2606 0.4888; 0.5282 0.4807 0.2875; 0.2800 0.9946 0.0022; 0.6578 0.0979 0.0419; 0.6418 0.8426 0.2633; 0.8726 0.5401 0.9952"}}, "notes_on_the_results": {"doubts": ["The rutile cell is partly rebuilt, since its framework has 3 bonds that the ideal phase lacks.", "Since the film keeps the shear of its dopants' order, lengths in its plane differ by up to 4.5% in r²SCAN+rVV10 from those of an unsheared film on that electrode, whose permittivity could differ by tens of percent.", "In r²SCAN+rVV10, PBEsol and the LDA the cell is polar, so its permittivity may be a frozen ferroelectric's, and far from that at room temperature."]}, "run_times": ["a search with the learned potential PET-MAD, 3 runs (12 to 23 atoms): 31 to 112 s each on 16 vCPUs (AMD EPYC).", "a search with the learned potential PET-MAD (23 atoms): 186 s on 32 vCPUs (AMD EPYC).", "PBEsol relaxation in VASP, 5 runs (12 to 23 atoms): 172 to 312 s each on 16 vCPUs (AMD EPYC, Intel Xeon).", "PBEsol forces on displaced atoms in VASP, 14 runs (23 atoms): 866 to 1,573 s each on 16 vCPUs (AMD EPYC, Intel Xeon).", "r²SCAN+rVV10 relaxation in VASP, 3 runs (12 to 23 atoms): 988 to 1,190 s each on 16 vCPUs (AMD EPYC).", "PBEsol permittivity and Born charges by perturbation theory in VASP, 3 runs (23 atoms): 1,179 to 1,558 s each on 16 vCPUs (AMD EPYC, Intel Xeon).", "r²SCAN+rVV10 forces on displaced atoms in VASP, 9 runs (23 atoms): 674 to 1,237 s each on 16 vCPUs (AMD EPYC, Intel Xeon).", "r²SCAN+rVV10 relaxation under constant forces in VASP, 2 runs (23 atoms): 1,343 to 1,779 s each on 16 vCPUs (AMD EPYC, Intel Xeon).", "r²SCAN+rVV10 levels on a fine mesh in VASP (23 atoms): 578 s on 16 vCPUs (AMD EPYC).", "PBEsol relaxation under constant forces in VASP, 2 runs (23 atoms): 318 to 319 s each on 16 vCPUs (AMD EPYC).", "PBEsol levels on a fine mesh in VASP, 3 runs (23 atoms): 259 to 405 s each on 16 vCPUs (AMD EPYC, Intel Xeon).", "LDA relaxation in VASP, 3 runs (12 to 23 atoms): 249 to 507 s each on 16 vCPUs (AMD EPYC, Intel Xeon).", "LDA forces on displaced atoms in VASP, 5 runs (23 atoms): 201 to 915 s each on 16 vCPUs (AMD EPYC, Intel Xeon).", "LDA permittivity and Born charges by perturbation theory in VASP (23 atoms): 1,284 s on 16 vCPUs (AMD EPYC).", "LDA relaxation under constant forces in VASP, 2 runs (23 atoms): 291 to 351 s each on 16 vCPUs (AMD EPYC).", "LDA levels on a fine mesh in VASP (23 atoms): 376 s on 16 vCPUs (AMD EPYC).", "HSE06 single point in VASP, 2 runs (23 atoms): 463 to 970 s each on 32 vCPUs (AMD EPYC, Intel Xeon).", "dielectric-dependent hybrid single point in VASP (23 atoms): 477 s on 32 vCPUs (Intel Xeon)."]}